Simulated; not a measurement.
{"formula": "BaTiSi3O9", "space_group": "P-6c2", "property": "phonon spectrum", "method": {"name": "harmonic phonons by finite displacements in r²SCAN", "program": "The DFT code for the forces and phonopy 4.13 for the interpolation, with our own scripts for the force constants and sums", "known_error": "In our tests of r²SCAN on insulators without moments, the highest optical frequency at Γ, without any longitudinal shift, was typically 1.3% from the measured one (91 crystals) and the entropy at 298 K 1.2% (62), with nine in ten within about 6 and 4%, but one soft polar mode was 30% too low."}, "notes": ["The force constants are from frozen waves at 4 distinct wavevectors, on a superlattice that is at least 13 Å across.", "The LO–TO splitting is from Born charges and ε∞ found by perturbation theory with r²SCAN.", "The sums over the modes are given whether or not the crystal survives to each temperature, and leave out anharmonicity and thermal expansion.", "An instability between the calculated wavevectors could be missed, as could a weak one to a uniform strain.", "The Debye temperature is that of a Debye spectrum with the same mean frequency, and can lie far from the usual one, which rests on the sound waves.", "The dispersion's lines are in the reciprocal axes of the conventional cell, and run from Γ up to the wave that doubles the primitive cell. A point with * is interpolated, which is least sure for the lowest branches, and can make a real mode imaginary. At ζ = 0 the longitudinal modes have their shift for that direction.", "The remaining notes are on the crystal's structure and ground state.", "In a wide-gap oxide of Ti, V, Nb, Ta, Mo or W, the gap in r²SCAN is typically 0 to 15% below the measured edge of absorption, by our tests."], "structure": {"cell": {"a": 6.653, "c": 9.797}, "sites": [["Ba", "2a", 0, 0, 0], ["Ti", "2c", "1/3", "2/3", 0], ["Si", "6k", 0.448, 0.0443, 0.25], ["O", "6k", 0.4123, 0.2722, 0.25], ["O", "12l", 0.0969, 0.4211, 0.1131]], "relaxed_in": "r²SCAN", "starting_structure": "a measured one from the Crystallography Open Database"}, "values": {"has_imaginary_modes": false, "highest_frequency_cm-1": 1135, "optical_frequencies_at_gamma_cm-1": [69, 69, 75, 75, 110, 110, 124, 124, 155, 155, 157, 160, 160, 185, 198, 201, 201, 218, 218, 231, 231, 261, 263, 263, 280, 287, 287, 301, 318, 346, 347, 350, 350, 367, 367, 372, 372, 373, 391, 391, 394, 394, 423, 434, 434, 473, 473, 490, 502, 502, 532, 535, 535, 565, 570, 570, 595, 634, 654, 746, 746, 751, 751, 918, 918, 923, 931, 931, 944, 944, 955, 955, 970, 974, 1013, 1024, 1024, 1029, 1029, 1056, 1135], "frequencies_at_zone_boundary_cm-1": {"M": [30, 61, 69, 69, 75, 88, 90, 96, 108, 112, 123, 146, 165, 170, 170, 182, 187, 192, 198, 203, 204, 220, 229, 247, 249, 266, 270, 270, 271, 277, 286, 292, 297, 304, 359, 364, 373, 375, 378, 385, 385, 390, 397, 397, 416, 451, 463, 469, 492, 495, 511, 515, 517, 525, 540, 551, 551, 556, 559, 588, 636, 636, 731, 742, 751, 775, 900, 918, 921, 929, 944, 947, 957, 963, 970, 971, 1001, 1014, 1027, 1035, 1038, 1045, 1095, 1106], "L": [55, 55, 66, 66, 86, 86, 112, 112, 134, 134, 144, 144, 154, 154, 163, 163, 182, 182, 200, 200, 206, 206, 227, 227, 247, 247, 271, 271, 278, 278, 319, 319, 323, 323, 345, 345, 367, 367, 377, 377, 384, 384, 404, 404, 432, 432, 473, 473, 476, 476, 501, 501, 531, 531, 552, 552, 558, 558, 575, 575, 636, 636, 736, 736, 760, 760, 907, 907, 922, 922, 951, 951, 955, 955, 972, 972, 1015, 1015, 1032, 1032, 1042, 1042, 1099, 1099], "A": [62, 62, 62, 62, 67, 67, 112, 112, 112, 112, 142, 142, 156, 156, 156, 156, 178, 178, 210, 210, 210, 210, 248, 248, 250, 250, 250, 250, 313, 313, 313, 313, 333, 333, 373, 373, 373, 373, 391, 391, 393, 393, 393, 393, 404, 404, 449, 449, 449, 449, 508, 508, 524, 524, 524, 524, 569, 569, 585, 585, 645, 645, 748, 748, 748, 748, 923, 923, 923, 923, 951, 951, 951, 951, 972, 972, 1026, 1026, 1026, 1026, 1031, 1031, 1124, 1124]}, "dispersion_cm-1": {"(ζ, 0, 0)": {"ζ = 0": [0, 0, 0, 69, 69, 75, 75, 110, 124, 124, 130, 155, 155, 157, 160, 163, 185, 198, 201, 201, 218, 218, 231, 231, 261, 263, 265, 280, 287, 288, 301, 318, 346, 347, 350, 356, 367, 367, 372, 373, 391, 391, 393, 394, 400, 423, 434, 461, 473, 490, 502, 502, 514, 532, 535, 535, 565, 570, 570, 595, 634, 654, 746, 747, 751, 787, 918, 923, 930, 931, 944, 944, 955, 955, 969, 969, 974, 1013, 1024, 1025, 1029, 1056, 1097, 1135], "ζ = 1/4*": [44, 54, 61, 72, 72, 72, 89, 112, 119, 123, 130, 136, 152, 162, 167, 167, 174, 179, 196, 200, 223, 229, 231, 243, 253, 263, 275, 277, 278, 284, 291, 302, 306, 313, 362, 365, 373, 374, 376, 379, 390, 392, 395, 407, 409, 425, 459, 463, 468, 507, 508, 509, 515, 522, 536, 543, 560, 565, 565, 592, 635, 640, 742, 745, 749, 780, 913, 919, 922, 929, 944, 946, 956, 959, 970, 971, 984, 1012, 1027, 1030, 1041, 1049, 1097, 1120], "ζ = 1/2": [30, 61, 69, 69, 75, 88, 90, 96, 108, 112, 123, 146, 165, 170, 170, 182, 187, 192, 198, 203, 204, 220, 229, 247, 249, 266, 270, 270, 271, 277, 286, 292, 297, 304, 359, 364, 373, 375, 378, 385, 385, 390, 397, 397, 416, 451, 463, 469, 492, 495, 511, 515, 517, 525, 540, 551, 551, 556, 559, 588, 636, 636, 731, 742, 751, 775, 900, 918, 921, 929, 944, 947, 957, 963, 970, 971, 1001, 1014, 1027, 1035, 1038, 1045, 1095, 1106]}, "(ζ, ζ, 0)": {"ζ = 0": [0, 0, 0, 69, 69, 75, 75, 110, 124, 124, 130, 155, 155, 157, 160, 163, 185, 198, 201, 201, 218, 218, 231, 231, 261, 263, 265, 280, 287, 288, 301, 318, 346, 347, 350, 356, 367, 367, 372, 373, 391, 391, 393, 394, 400, 423, 434, 461, 473, 490, 502, 502, 514, 532, 535, 535, 565, 570, 570, 595, 634, 654, 746, 747, 751, 787, 918, 923, 930, 931, 944, 944, 955, 955, 969, 969, 974, 1013, 1024, 1025, 1029, 1056, 1097, 1135], "ζ = 1/3*": [27, 59, 72, 72, 83, 88, 98, 103, 107, 112, 120, 153, 162, 166, 174, 181, 183, 190, 192, 197, 211, 224, 231, 233, 259, 259, 270, 271, 272, 275, 287, 292, 298, 310, 337, 362, 366, 371, 374, 382, 391, 398, 402, 418, 432, 458, 460, 466, 479, 481, 500, 525, 526, 535, 537, 543, 554, 558, 560, 583, 631, 646, 730, 746, 751, 766, 898, 914, 920, 929, 943, 948, 958, 962, 969, 971, 1013, 1015, 1018, 1032, 1043, 1060, 1082, 1104], "ζ = 1/2": [30, 61, 69, 69, 75, 88, 90, 96, 108, 112, 123, 146, 165, 170, 170, 182, 187, 192, 198, 203, 204, 220, 229, 247, 249, 266, 270, 270, 271, 277, 286, 292, 297, 304, 359, 364, 373, 375, 378, 385, 385, 390, 397, 397, 416, 451, 463, 469, 492, 495, 511, 515, 517, 525, 540, 551, 551, 556, 559, 588, 636, 636, 731, 742, 751, 775, 900, 918, 921, 929, 944, 947, 957, 963, 970, 971, 1001, 1014, 1027, 1035, 1038, 1045, 1095, 1106]}, "(0, 0, ζ)": {"ζ = 0": [0, 0, 0, 69, 75, 75, 76, 110, 110, 124, 124, 155, 155, 157, 160, 160, 185, 198, 201, 201, 218, 218, 231, 231, 261, 263, 263, 280, 287, 287, 318, 346, 347, 350, 350, 367, 367, 372, 372, 372, 391, 391, 394, 394, 423, 423, 434, 434, 473, 473, 490, 502, 502, 532, 535, 535, 569, 570, 570, 595, 634, 654, 746, 746, 751, 751, 918, 918, 931, 931, 944, 944, 955, 955, 969, 974, 1013, 1024, 1024, 1029, 1029, 1056, 1106, 1135], "ζ = 1/4*": [34, 34, 56, 69, 73, 73, 91, 106, 106, 130, 130, 147, 147, 158, 158, 163, 176, 195, 204, 204, 222, 222, 231, 231, 256, 260, 260, 260, 294, 294, 323, 337, 337, 342, 367, 370, 370, 373, 373, 379, 392, 392, 394, 394, 416, 418, 438, 438, 463, 463, 495, 511, 511, 523, 532, 532, 569, 570, 576, 592, 638, 652, 747, 747, 750, 750, 919, 919, 928, 928, 947, 947, 954, 954, 970, 973, 1018, 1024, 1024, 1028, 1028, 1047, 1112, 1132], "ζ = 1/2": [62, 62, 62, 62, 67, 67, 112, 112, 112, 112, 142, 142, 156, 156, 156, 156, 178, 178, 210, 210, 210, 210, 248, 248, 250, 250, 250, 250, 313, 313, 313, 313, 333, 333, 373, 373, 373, 373, 391, 391, 393, 393, 393, 393, 404, 404, 449, 449, 449, 449, 508, 508, 524, 524, 524, 524, 569, 569, 585, 585, 645, 645, 748, 748, 748, 748, 923, 923, 923, 923, 951, 951, 951, 951, 972, 972, 1026, 1026, 1026, 1026, 1031, 1031, 1124, 1124]}}, "density_of_states": {"bin_width_cm-1": 100, "percent_of_modes": [8, 15, 14, 15, 9, 11, 2, 5, 0, 12, 8, 1]}, "mean_frequency_cm-1": 480, "mean_frequency_by_element_cm-1": {"Ba": 82, "Ti": 328, "Si": 591, "O": 504}, "debye_temperature_of_the_mean_frequency_K": 921, "widest_gap_cm-1": 111, "branch_groups": [{"branches": 60, "range_cm-1": [0, 595], "kinetic_energy_percent": {"O": 64, "Si": 16}}, {"branches": 2, "range_cm-1": [631, 654], "kinetic_energy_percent": {"Si": 48, "O": 46}}, {"branches": 4, "range_cm-1": [730, 787], "kinetic_energy_percent": {"Si": 57, "O": 42}}, {"branches": 4, "range_cm-1": [898, 931], "kinetic_energy_percent": {"O": 67, "Si": 33}}, {"branches": 4, "range_cm-1": [943, 963], "kinetic_energy_percent": {"O": 60, "Si": 40}}, {"branches": 8, "range_cm-1": [969, 1060], "kinetic_energy_percent": {"O": 79, "Si": 21}}, {"branches": 2, "range_cm-1": [1082, 1135], "kinetic_energy_percent": {"O": 67, "Si": 33}}], "zero_point_energy_meV_per_atom": 89.2, "vibrational_free_energy_meV_per_atom": {"50 K": 89, "100 K": 88, "200 K": 80, "298 K": 66, "600 K": -8, "1000 K": -159}, "vibrational_entropy_J_per_K_mol_atoms": {"50 K": 1.3, "100 K": 4.3, "200 K": 10.8, "298 K": 16.5, "600 K": 30.0, "1000 K": 41.6}, "isochoric_heat_capacity_J_per_K_mol_atoms": {"50 K": 2.6, "100 K": 6.4, "200 K": 12.5, "298 K": 16.3, "600 K": 21.7, "1000 K": 23.6}, "isochoric_specific_heat_at_298_K_J_per_g_K": 0.553, "mean_on_site_force_constant_N_per_m": {"Ba": 72, "Ti": 376, "Si": 739, "O": 329}, "rms_displacement_along_one_axis_at_298_K_Å": {"Ba": 0.108, "Ti": 0.067, "Si": 0.065, "O": 0.093}, "rms_displacement_along_one_axis_at_0_K_Å": {"Ba": 0.042, "Ti": 0.038, "Si": 0.041, "O": 0.058}, "rms_displacement_by_axis_at_298_K_Å": {"Ba": {"c": 0.131, "perpendicular to c": 0.095}, "Ti": {"c": 0.062, "perpendicular to c": 0.07}, "Si": {"c": 0.069, "perpendicular to c": 0.062}, "O": {"c": 0.101, "perpendicular to c": 0.088}}}, "ground_state": {"method": "r²SCAN", "program": "dft", "energy_above_hull_meV_per_atom": 0, "magnetic_order": "none"}, "notes_on_the_results": {"notes": ["The optical frequencies at Γ are without the shift of the longitudinal modes, which takes none above the highest.", "The zone's boundary is listed only where a wave doubles the cell. The softest mode there has 77% of its kinetic energy on Ba and 21% on O, and moves the atoms mostly along c. Ba moves furthest."]}, "run_times": {"this_property": ["r²SCAN single point (28 atoms, 48 k-points): 25 s on 4 vCPUs (AMD EPYC).", "r²SCAN single point, 71 runs: from 9 s (28 atoms, 48 k-points) to 34 s (56 atoms, 24 k-points) on 16 vCPUs (AMD EPYC), summing to 26 min.", "r²SCAN DFPT permittivity and Born charges with their ground state (28 atoms, 48 k-points, further k-points of its own for the field's response): 68 s on 4 vCPUs (Intel Xeon 6975P-C).", "phonopy, phonon spectrum and thermal properties from given force constants (28 atoms): 5 s on 4 vCPUs (AMD EPYC).", "phonopy, phonon density of states from given force constants (28 atoms): 3 s on 4 vCPUs (AMD EPYC).", "phonopy, phonon dispersion from given force constants (28 atoms): 2 s on 4 vCPUs (AMD EPYC).", "Together these used 7.2 vCPU-hours."]}}